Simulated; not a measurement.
{"material": "amorphous Ge₀.₆Al₀.₄O₁.₃₁N₀.₃₃ on Si", "family": "amorphous insulators on silicon, germanium and other cubic channels", "design": {"channel": "Si", "host": "Ge", "guest": "Al", "share": 0.4, "nitrogen": 0.2}, "what": "one periodic stack of amorphous Ge₀.₆Al₀.₄O₁.₃₁N₀.₃₃ and Si(001), with two interfaces", "formula": "Al20Ge30N20O76Si88", "method": "A stack is periodic, with two abrupt interfaces on Si(001), and has no native oxide, interlayer, hydrogen or fixed charge. The insulator has just enough extra anions to take the electrons of the faces' cut bonds. The insulator was melted and quenched between the faces by the learned potential PET-MAD, with every mass set to 25 u, under restraints that keep the channel whole, its back bonds free of anions, the anions apart and the film unpolarised. Then r²SCAN relaxed it for up to about eight steps at one k-point, with the channel's inner planes held, and lined up the two sides by the potentials at their atoms. The insulator's edges are medians over 6 cells of the glass alone, which PET-MAD quenched and r²SCAN relaxed. They are from PBE0 with 1/ε∞ of exact exchange, in one snapshot of PET-MAD's zero-point and 300 K vibrations. The channel's edges are HSE06's at r²SCAN's lattice, with the valence edge raised as spin–orbit coupling raises r²SCAN's. The code is our DFT code, but for the channel's lattice and spin–orbit shift and the glass's ε∞, which are VASP's.", "check_against_measurements": {"summary": "This method failed its check, against internal photoemission from one group on 12 channels and photoemission from seven groups on silicon. Between channels, a change in the insulator's conduction edge over the channel's valence edge was 0.68 eV off (root mean square), where 0.5 was allowed and predicting no change gives 0.70. A change of insulator was 0.69 eV off for electrons, against 0.64, and 0.87 for holes, against 0.92. Without silica, both were about twice as far off as predicting no change. Against internal photoemission, the conduction edges of insulators other than silica lay 0.5 eV too low on silicon, on average, and 0.5 eV too high on germanium. Barriers for holes were 0.7 eV too high on average, and Al₂O₃'s and HfO₂'s on silicon 0.9 to 2.3 eV too high. Nine of the alloy channels weren't compared, SiGe among them. The channel's gap, which the barrier for electrons subtracts, is unchecked, as are the density, the permittivity and the bonds.", "properties": {}}, "caveats": ["The potential feels no long-range field, and it sets where the ions near the interface end up, and so the interface's dipole. Melting eight pairs again in r²SCAN moved their mean barriers by up to 0.7 eV, and the standard errors leave that out.", "A stack has a gap if r²SCAN gives it over 0.3 eV at its one k-point. The others are averaged in, and the mean is unsound if they are the majority.", "By our own rule, a cell is partly crystallised if its cations' strongest Bragg peak is over half a perfect crystal's. Glassy ones have 0.15 to 0.4 of it, and some lie between.", "The hybrid's gaps of these glasses can miss those of real films by about 2 eV either way. Silica's is 9.9 eV against a measured 8.9 (Afanas'ev and Stesmans, 2000)."], "this_stack": {"electron_barrier_ev": null, "hole_barrier_ev": null, "r2scan_gap_at_one_k_point_ev": 0.03}, "mean_of_all_stacks": {"electron_barrier_ev": null, "hole_barrier_ev": null, "percent_with_a_gap": 20.0}, "partly_crystallised": false, "strongest_bragg_peak_of_the_cations": 0.264, "mean_atom_of_the_channel_faces": {"bonds_to_insulator_anions": 2.125, "bonds_to_insulator_cations": 0.062, "bonds_along_the_face": 0.0, "share_with_under_four_bonds": 0.0}, "largest_force_left_ev_angstrom": 0.06, "quench_ps": 14.7, "structure_from_learned_potential": {"lattice_angstrom": [[10.88, 0.0, 0.0], [0.0, 10.88, 0.0], [0.0, 0.0, 33.312]], "sites_fractional": [["Si", 0.9607, 0.9652, 0.4078], ["Si", 0.2645, 0.2598, 0.4142], ["Si", 0.9694, 0.489, 0.4033], ["Si", 0.27, 0.7553, 0.4094], ["Si", 0.4753, 0.967, 0.4147], ["Si", 0.7717, 0.2718, 0.4116], ["Si", 0.542, 0.5255, 0.4023], ["Si", 0.7606, 0.7359, 0.4083], ["Si", 0.127, 0.3728, 0.3697], ["Si", 0.377, 0.1221, 0.3711], ["Si", 0.1229, 0.8696, 0.3705], ["Si", 0.377, 0.6194, 0.3667], ["Si", 0.6305, 0.3656, 0.3658], ["Si", 0.8725, 0.1245, 0.3687], ["Si", 0.6253, 0.8736, 0.3701], ["Si", 0.8704, 0.6238, 0.3598], ["Si", 0.0014, 0.2487, 0.328], ["Si", 0.2488, 0.9992, 0.3293], ["Si", 0.0036, 0.7514, 0.3257], ["Si", 0.2471, 0.4976, 0.3273], ["Si", 0.4974, 0.2446, 0.3276], ["Si", 0.7456, 0.0013, 0.3279], ["Si", 0.5006, 0.7517, 0.3272], ["Si", 0.7457, 0.4945, 0.3239], ["Si", 0.125, 0.125, 0.2858], ["Si", 0.375, 0.375, 0.2858], ["Si", 0.125, 0.625, 0.2858], ["Si", 0.375, 0.875, 0.2858], ["Si", 0.625, 0.125, 0.2858], ["Si", 0.875, 0.375, 0.2858], ["Si", 0.625, 0.625, 0.2858], ["Si", 0.875, 0.875, 0.2858], ["Si", 0.0, 0.0, 0.2449], ["Si", 0.25, 0.25, 0.2449], ["Si", 0.0, 0.5, 0.2449], ["Si", 0.25, 0.75, 0.2449], ["Si", 0.5, 0.0, 0.2449], ["Si", 0.75, 0.25, 0.2449], ["Si", 0.5, 0.5, 0.2449], ["Si", 0.75, 0.75, 0.2449], ["Si", 0.125, 0.375, 0.2041], ["Si", 0.375, 0.125, 0.2041], ["Si", 0.125, 0.875, 0.2041], ["Si", 0.375, 0.625, 0.2041], ["Si", 0.625, 0.375, 0.2041], ["Si", 0.875, 0.125, 0.2041], ["Si", 0.625, 0.875, 0.2041], ["Si", 0.875, 0.625, 0.2041], ["Si", 0.0, 0.25, 0.1633], ["Si", 0.25, 0.0, 0.1633], ["Si", 0.0, 0.75, 0.1633], ["Si", 0.25, 0.5, 0.1633], ["Si", 0.5, 0.25, 0.1633], ["Si", 0.75, 0.0, 0.1633], ["Si", 0.5, 0.75, 0.1633], ["Si", 0.75, 0.5, 0.1633], ["Si", 0.125, 0.125, 0.1225], ["Si", 0.375, 0.375, 0.1225], ["Si", 0.125, 0.625, 0.1225], ["Si", 0.375, 0.875, 0.1225], ["Si", 0.625, 0.125, 0.1225], ["Si", 0.875, 0.375, 0.1225], ["Si", 0.625, 0.625, 0.1225], ["Si", 0.875, 0.875, 0.1225], ["Si", 0.0078, 0.9974, 0.0802], ["Si", 0.2464, 0.2512, 0.0835], ["Si", 0.999, 0.5046, 0.0812], ["Si", 0.2471, 0.7553, 0.0809], ["Si", 0.5048, 0.0002, 0.0791], ["Si", 0.7453, 0.251, 0.08], ["Si", 0.5022, 0.5055, 0.0812], ["Si", 0.7478, 0.749, 0.081], ["Si", 0.1256, 0.3758, 0.0425], ["Si", 0.3755, 0.1366, 0.0436], ["Si", 0.1399, 0.8858, 0.0357], ["Si", 0.384, 0.6431, 0.042], ["Si", 0.6224, 0.382, 0.0385], ["Si", 0.8947, 0.1405, 0.0438], ["Si", 0.6244, 0.8644, 0.0368], ["Si", 0.8795, 0.6358, 0.0399], ["Si", 0.9848, 0.2786, 0.9971], ["Si", 0.2783, 0.017, 0.9941], ["Si", 0.9777, 0.7926, 0.9989], ["Si", 0.268, 0.4988, 0.0072], ["Si", 0.4632, 0.2843, 0.9992], ["Si", 0.7427, 0.9183, 0.9775], ["Si", 0.4664, 0.7922, 0.9902], ["Si", 0.7727, 0.4896, 0.9991], ["O", 0.451, 0.1825, 0.7321], ["O", 0.233, 0.8053, 0.9215], ["O", 0.0044, 0.4265, 0.6191], ["Ge", 0.0636, 0.1447, 0.4745], ["O", 0.2046, 0.1035, 0.964], ["Al", 0.3379, 0.6501, 0.49], ["O", 0.899, 0.616, 0.6655], ["Ge", 0.8769, 0.8235, 0.5941], ["O", 0.0495, 0.0701, 0.6856], ["O", 0.5581, 0.9205, 0.7587], ["Ge", 0.7124, 0.1698, 0.8101], ["O", 0.5608, 0.4895, 0.4508], ["Ge", 0.4736, 0.66, 0.6582], ["O", 0.8674, 0.8515, 0.4125], ["O", 0.0973, 0.5643, 0.8982], ["O", 0.6257, 0.6488, 0.4006], ["O", 0.3639, 0.9361, 0.8172], ["Al", 0.448, 0.1389, 0.6774], ["O", 0.2197, 0.3024, 0.8976], ["O", 0.5124, 0.4532, 0.8023], ["O", 0.8202, 0.0769, 0.8317], ["N", 0.4052, 0.7956, 0.6979], ["O", 0.4261, 0.7428, 0.8714], ["N", 0.4836, 0.7282, 0.9458], ["Ge", 0.36, 0.5046, 0.7935], ["Ge", 0.9137, 0.561, 0.6164], ["Al", 0.1889, 0.6491, 0.9323], ["Al", 0.2353, 0.0322, 0.7987], ["Ge", 0.0739, 0.6542, 0.5417], ["Al", 0.9468, 0.4976, 0.7037], ["O", 0.3157, 0.1457, 0.8306], ["Ge", 0.8716, 0.2952, 0.6423], ["Ge", 0.4093, 0.3929, 0.6269], ["Ge", 0.5768, 0.3981, 0.8476], ["N", 0.9701, 0.8984, 0.884], ["Ge", 0.1767, 0.1413, 0.6643], ["N", 0.1934, 0.1761, 0.4465], ["Ge", 0.3012, 0.257, 0.7418], ["Al", 0.5222, 0.0602, 0.944], ["O", 0.1461, 0.8462, 0.6644], ["N", 0.3584, 0.6712, 0.7868], ["N", 0.2742, 0.4316, 0.8345], ["N", 0.2507, 0.6625, 0.5423], ["N", 0.308, 0.4198, 0.749], ["N", 0.7672, 0.3317, 0.5335], ["O", 0.9782, 0.0216, 0.4519], ["Ge", 0.8554, 0.2443, 0.9086], ["O", 0.5223, 0.2917, 0.5048], ["O", 0.9339, 0.8452, 0.7169], ["N", 0.0263, 0.7685, 0.5034], ["Al", 0.326, 0.2816, 0.8555], ["Ge", 0.0082, 0.9122, 0.6769], ["N", 0.7213, 0.5576, 0.9595], ["Al", 0.4086, 0.8521, 0.9141], ["Ge", 0.6216, 0.7203, 0.5579], ["Al", 0.6233, 0.6268, 0.4787], ["O", 0.1856, 0.0345, 0.8892], ["O", 0.3989, 0.9234, 0.5349], ["O", 0.863, 0.3906, 0.4178], ["O", 0.7109, 0.2174, 0.452], ["Al", 0.8345, 0.7159, 0.7089], ["O", 0.642, 0.8394, 0.5227], ["Al", 0.4463, 0.05, 0.8459], ["Ge", 0.1368, 0.8841, 0.8849], ["O", 0.7089, 0.1606, 0.7569], ["Al", 0.4472, 0.3916, 0.4744], ["O", 0.1825, 0.7929, 0.8426], ["O", 0.0982, 0.4451, 0.6959], ["N", 0.9791, 0.6863, 0.5881], ["O", 0.5599, 0.105, 0.8106], ["O", 0.476, 0.257, 0.6439], ["Ge", 0.9377, 0.3671, 0.5208], ["Ge", 0.0611, 0.8301, 0.7912], ["O", 0.6376, 0.0817, 0.525], ["O", 0.1618, 0.8819, 0.5663], ["N", 0.2862, 0.4217, 0.592], ["O", 0.7105, 0.314, 0.8331], ["N", 0.6698, 0.5849, 0.5309], ["N", 0.3799, 0.5153, 0.6675], ["Ge", 0.5713, 0.0764, 0.7507], ["O", 0.6831, 0.7627, 0.7011], ["Ge", 0.2129, 0.4681, 0.8824], ["Al", 0.5669, 0.8653, 0.7092], ["N", 0.4729, 0.9989, 0.8967], ["O", 0.0163, 0.242, 0.9517], ["Ge", 0.6668, 0.2268, 0.5039], ["O", 0.2409, 0.6857, 0.4504], ["Al", 0.3432, 0.7797, 0.8282], ["O", 0.0001, 0.7452, 0.9523], ["N", 0.9662, 0.5361, 0.517], ["O", 0.2086, 0.8743, 0.762], ["Ge", 0.0462, 0.9168, 0.5306], ["Ge", 0.3131, 0.8128, 0.5651], ["Al", 0.2986, 0.8779, 0.6601], ["O", 0.9539, 0.2638, 0.4799], ["O", 0.3148, 0.0428, 0.6638], ["O", 0.9055, 0.9314, 0.5567], ["O", 0.2139, 0.1403, 0.7601], ["O", 0.3245, 0.5533, 0.9129], ["O", 0.5204, 0.9966, 0.4597], ["O", 0.4942, 0.2106, 0.9595], ["O", 0.0604, 0.3205, 0.5494], ["O", 0.0931, 0.0643, 0.5187], ["Ge", 0.3053, 0.7509, 0.7415], ["Ge", 0.9246, 0.6535, 0.4779], ["O", 0.8365, 0.6551, 0.8861], ["Ge", 0.5399, 0.9578, 0.5111], ["O", 0.1842, 0.5866, 0.98], ["O", 0.5231, 0.4463, 0.5854], ["O", 0.0135, 0.582, 0.438], ["O", 0.2654, 0.255, 0.6894], ["Al", 0.9641, 0.0444, 0.8509], ["N", 0.7729, 0.6777, 0.4568], ["O", 0.3645, 0.3957, 0.9893], ["O", 0.886, 0.5958, 0.7391], ["O", 0.8963, 0.9033, 0.6388], ["O", 0.7572, 0.8303, 0.9389], ["O", 0.3713, 0.4945, 0.5059], ["O", 0.2022, 0.6487, 0.7196], ["O", 0.4632, 0.6832, 0.5669], ["O", 0.884, 0.9167, 0.997], ["O", 0.7725, 0.4815, 0.6058], ["O", 0.1383, 0.207, 0.62], ["Al", 0.4771, 0.6178, 0.9038], ["O", 0.671, 0.0396, 0.9653], ["O", 0.8586, 0.406, 0.8976], ["O", 0.3619, 0.8715, 0.417], ["O", 0.3695, 0.354, 0.4305], ["O", 0.48, 0.2859, 0.8683], ["O", 0.9964, 0.1753, 0.8816], ["O", 0.5625, 0.0289, 0.692], ["Al", 0.1337, 0.3478, 0.5945], ["Al", 0.3739, 0.5302, 0.5592], ["Ge", 0.2448, 0.5005, 0.7033], ["O", 0.7226, 0.7658, 0.5971], ["Ge", 0.6806, 0.4527, 0.5624], ["O", 0.8635, 0.3671, 0.6881], ["O", 0.8748, 0.3782, 0.9956], ["O", 0.4828, 0.7048, 0.4786], ["N", 0.6029, 0.5189, 0.8839], ["Al", 0.1315, 0.1663, 0.9177], ["N", 0.4054, 0.9373, 0.9762], ["Ge", 0.7553, 0.5281, 0.9079], ["O", 0.3564, 0.8213, 0.6158], ["O", 0.0769, 0.9979, 0.8135], ["Ge", 0.8879, 0.7825, 0.9113]]}, "structure_after_r2scan": {"lattice_angstrom": [[10.88, 0.0, 0.0], [0.0, 10.88, 0.0], [0.0, 0.0, 33.312]], "sites_fractional": [["Si", 0.9338, 0.9565, 0.4066], ["Si", 0.2575, 0.2483, 0.4143], ["Si", 0.9809, 0.4758, 0.4044], ["Si", 0.2649, 0.7582, 0.4115], ["Si", 0.4714, 0.9681, 0.4152], ["Si", 0.7692, 0.2727, 0.4113], ["Si", 0.5477, 0.5456, 0.4016], ["Si", 0.7814, 0.7059, 0.4116], ["Si", 0.1326, 0.3674, 0.3688], ["Si", 0.3781, 0.1203, 0.3702], ["Si", 0.1123, 0.8678, 0.3731], ["Si", 0.3724, 0.6242, 0.3683], ["Si", 0.6284, 0.3747, 0.3672], ["Si", 0.8681, 0.1266, 0.3682], ["Si", 0.5999, 0.8928, 0.3634], ["Si", 0.8854, 0.6094, 0.36], ["Si", 0.001, 0.2474, 0.328], ["Si", 0.2436, 0.9966, 0.3304], ["Si", 0.0036, 0.7506, 0.3258], ["Si", 0.2493, 0.4983, 0.3273], ["Si", 0.499, 0.2478, 0.328], ["Si", 0.7469, 0.003, 0.3265], ["Si", 0.4936, 0.7468, 0.3256], ["Si", 0.747, 0.4943, 0.3242], ["Si", 0.125, 0.125, 0.2858], ["Si", 0.375, 0.375, 0.2858], ["Si", 0.125, 0.625, 0.2858], ["Si", 0.375, 0.875, 0.2858], ["Si", 0.625, 0.125, 0.2858], ["Si", 0.875, 0.375, 0.2858], ["Si", 0.625, 0.625, 0.2858], ["Si", 0.875, 0.875, 0.2858], ["Si", 0.0, 0.0, 0.2449], ["Si", 0.25, 0.25, 0.2449], ["Si", 0.0, 0.5, 0.2449], ["Si", 0.25, 0.75, 0.2449], ["Si", 0.5, 0.0, 0.2449], ["Si", 0.75, 0.25, 0.2449], ["Si", 0.5, 0.5, 0.2449], ["Si", 0.75, 0.75, 0.2449], ["Si", 0.125, 0.375, 0.2041], ["Si", 0.375, 0.125, 0.2041], ["Si", 0.125, 0.875, 0.2041], ["Si", 0.375, 0.625, 0.2041], ["Si", 0.625, 0.375, 0.2041], ["Si", 0.875, 0.125, 0.2041], ["Si", 0.625, 0.875, 0.2041], ["Si", 0.875, 0.625, 0.2041], ["Si", 0.0, 0.25, 0.1633], ["Si", 0.25, 0.0, 0.1633], ["Si", 0.0, 0.75, 0.1633], ["Si", 0.25, 0.5, 0.1633], ["Si", 0.5, 0.25, 0.1633], ["Si", 0.75, 0.0, 0.1633], ["Si", 0.5, 0.75, 0.1633], ["Si", 0.75, 0.5, 0.1633], ["Si", 0.125, 0.125, 0.1225], ["Si", 0.375, 0.375, 0.1225], ["Si", 0.125, 0.625, 0.1225], ["Si", 0.375, 0.875, 0.1225], ["Si", 0.625, 0.125, 0.1225], ["Si", 0.875, 0.375, 0.1225], ["Si", 0.625, 0.625, 0.1225], ["Si", 0.875, 0.875, 0.1225], ["Si", 0.0083, 0.9943, 0.0804], ["Si", 0.2482, 0.2496, 0.0838], ["Si", 0.9996, 0.5029, 0.0818], ["Si", 0.2474, 0.755, 0.0811], ["Si", 0.5025, 0.9997, 0.0798], ["Si", 0.7451, 0.25, 0.0799], ["Si", 0.5068, 0.5005, 0.0814], ["Si", 0.7482, 0.7463, 0.0815], ["Si", 0.127, 0.3748, 0.0437], ["Si", 0.3737, 0.1324, 0.0436], ["Si", 0.1354, 0.8805, 0.0354], ["Si", 0.3878, 0.6396, 0.0444], ["Si", 0.6224, 0.3763, 0.0372], ["Si", 0.8993, 0.1416, 0.045], ["Si", 0.6142, 0.8549, 0.0393], ["Si", 0.8781, 0.6306, 0.0409], ["Si", 0.9876, 0.2776, 0.9974], ["Si", 0.274, 0.0085, 0.9965], ["Si", 0.9701, 0.7861, 0.0005], ["Si", 0.272, 0.4947, 0.0079], ["Si", 0.4622, 0.2772, 0.9993], ["Si", 0.7337, 0.9052, 0.9769], ["Si", 0.4605, 0.7841, 0.9903], ["Si", 0.7748, 0.486, 0.9999], ["O", 0.4603, 0.1714, 0.7324], ["O", 0.2365, 0.7908, 0.9223], ["O", 0.0092, 0.413, 0.6186], ["Ge", 0.0476, 0.1236, 0.4707], ["O", 0.2031, 0.0922, 0.965], ["Al", 0.3442, 0.6513, 0.4921], ["O", 0.9027, 0.6005, 0.6673], ["Ge", 0.8861, 0.8142, 0.5957], ["O", 0.057, 0.0548, 0.6877], ["O", 0.5586, 0.9061, 0.7601], ["Ge", 0.7159, 0.1523, 0.8119], ["O", 0.5609, 0.4976, 0.4488], ["Ge", 0.4825, 0.636, 0.6632], ["O", 0.8185, 0.8537, 0.4056], ["O", 0.1018, 0.549, 0.9004], ["O", 0.6346, 0.6744, 0.3997], ["O", 0.3686, 0.9186, 0.8191], ["Al", 0.4582, 0.1245, 0.6782], ["O", 0.2205, 0.2858, 0.8985], ["O", 0.5157, 0.4336, 0.8045], ["O", 0.8235, 0.0576, 0.8326], ["N", 0.413, 0.7785, 0.6989], ["O", 0.432, 0.7249, 0.8722], ["N", 0.4795, 0.7131, 0.9475], ["Ge", 0.364, 0.4883, 0.795], ["Ge", 0.9179, 0.5472, 0.6181], ["Al", 0.2021, 0.6328, 0.9316], ["Al", 0.2406, 0.0126, 0.799], ["Ge", 0.082, 0.6408, 0.5451], ["Al", 0.9489, 0.4819, 0.7057], ["O", 0.3177, 0.1286, 0.8314], ["Ge", 0.885, 0.2744, 0.6441], ["Ge", 0.412, 0.3785, 0.6273], ["Ge", 0.5789, 0.3778, 0.8495], ["N", 0.9734, 0.8825, 0.8841], ["Ge", 0.1842, 0.1285, 0.6671], ["N", 0.1541, 0.1544, 0.4321], ["Ge", 0.3092, 0.2406, 0.7433], ["Al", 0.5129, 0.049, 0.9458], ["O", 0.1567, 0.8318, 0.665], ["N", 0.3645, 0.6545, 0.7879], ["N", 0.2771, 0.4143, 0.8357], ["N", 0.2573, 0.6559, 0.5447], ["N", 0.313, 0.4036, 0.7506], ["N", 0.7702, 0.3226, 0.5348], ["O", 0.9457, 0.0039, 0.4521], ["Ge", 0.8575, 0.2309, 0.9106], ["O", 0.5295, 0.2936, 0.5037], ["O", 0.9459, 0.8266, 0.7184], ["N", 0.0305, 0.7505, 0.5056], ["Al", 0.3277, 0.264, 0.8566], ["Ge", 0.019, 0.8967, 0.6787], ["N", 0.7266, 0.5549, 0.9595], ["Al", 0.408, 0.8348, 0.9134], ["Ge", 0.6275, 0.7143, 0.5606], ["Al", 0.6277, 0.6284, 0.482], ["O", 0.1859, 0.0198, 0.8907], ["O", 0.4013, 0.9144, 0.5325], ["O", 0.87, 0.3828, 0.418], ["O", 0.7104, 0.2151, 0.4514], ["Al", 0.8412, 0.7007, 0.711], ["O", 0.6475, 0.829, 0.5227], ["Al", 0.4486, 0.0348, 0.847], ["Ge", 0.1396, 0.8689, 0.8851], ["O", 0.7145, 0.1438, 0.7586], ["Al", 0.4507, 0.3928, 0.4742], ["O", 0.188, 0.7751, 0.8443], ["O", 0.0998, 0.4304, 0.6974], ["N", 0.983, 0.6734, 0.5899], ["O", 0.5631, 0.0891, 0.8122], ["O", 0.4789, 0.2419, 0.6435], ["Ge", 0.9428, 0.3491, 0.5243], ["Ge", 0.0635, 0.8135, 0.791], ["O", 0.6371, 0.0758, 0.5247], ["O", 0.1675, 0.8761, 0.5666], ["N", 0.2897, 0.41, 0.5918], ["O", 0.7143, 0.2956, 0.8357], ["N", 0.6749, 0.5793, 0.5327], ["N", 0.3807, 0.4974, 0.6686], ["Ge", 0.5758, 0.0616, 0.7518], ["O", 0.692, 0.7514, 0.7032], ["Ge", 0.2136, 0.4499, 0.8831], ["Al", 0.5733, 0.8511, 0.7107], ["N", 0.4716, 0.9827, 0.8984], ["O", 0.0202, 0.2365, 0.9527], ["Ge", 0.6701, 0.2214, 0.5042], ["O", 0.2447, 0.6879, 0.4528], ["Al", 0.3474, 0.7622, 0.8292], ["O", 0.9894, 0.739, 0.9543], ["N", 0.98, 0.5159, 0.5197], ["O", 0.2141, 0.8577, 0.7631], ["Ge", 0.0519, 0.9011, 0.5305], ["Ge", 0.3191, 0.8087, 0.5663], ["Al", 0.3093, 0.8659, 0.6613], ["O", 0.9507, 0.2486, 0.4816], ["O", 0.3223, 0.0312, 0.667], ["O", 0.9138, 0.9218, 0.5575], ["O", 0.2262, 0.1176, 0.7594], ["O", 0.33, 0.5348, 0.9131], ["O", 0.5284, 0.9899, 0.4588], ["O", 0.4872, 0.2016, 0.9595], ["O", 0.0644, 0.2923, 0.5512], ["O", 0.1054, 0.0386, 0.5105], ["Ge", 0.3113, 0.7344, 0.7426], ["Ge", 0.9354, 0.6306, 0.4816], ["O", 0.8386, 0.6432, 0.8865], ["Ge", 0.5449, 0.9479, 0.5109], ["O", 0.1913, 0.5842, 0.9807], ["O", 0.5257, 0.4365, 0.5856], ["O", 0.0224, 0.5685, 0.4393], ["O", 0.268, 0.2462, 0.6915], ["Al", 0.9677, 0.0284, 0.8519], ["N", 0.7852, 0.6571, 0.4593], ["O", 0.3659, 0.3913, 0.99], ["O", 0.8879, 0.5789, 0.7412], ["O", 0.907, 0.8927, 0.6403], ["O", 0.7522, 0.8286, 0.9364], ["O", 0.3806, 0.4958, 0.5067], ["O", 0.2093, 0.6328, 0.72], ["O", 0.4689, 0.6779, 0.5678], ["O", 0.8692, 0.9054, 0.9996], ["O", 0.7751, 0.4743, 0.6064], ["O", 0.1445, 0.1938, 0.6226], ["Al", 0.4813, 0.601, 0.9048], ["O", 0.6599, 0.0283, 0.9692], ["O", 0.8638, 0.3929, 0.8999], ["O", 0.3563, 0.8759, 0.4172], ["O", 0.3541, 0.3367, 0.4369], ["O", 0.4812, 0.2665, 0.8704], ["O", 0.9952, 0.1593, 0.8836], ["O", 0.5705, 0.0137, 0.6932], ["Al", 0.1389, 0.3314, 0.5956], ["Al", 0.3802, 0.5236, 0.5609], ["Ge", 0.2474, 0.4819, 0.7052], ["O", 0.7292, 0.7637, 0.5985], ["Ge", 0.6836, 0.4445, 0.5635], ["O", 0.8681, 0.3512, 0.6886], ["O", 0.8781, 0.377, 0.9953], ["O", 0.4878, 0.7067, 0.4779], ["N", 0.6064, 0.5, 0.8858], ["Al", 0.1318, 0.1525, 0.9187], ["N", 0.4026, 0.9284, 0.9791], ["Ge", 0.7601, 0.5152, 0.9081], ["O", 0.3687, 0.8313, 0.6151], ["O", 0.0818, 0.9817, 0.8146], ["Ge", 0.8864, 0.7724, 0.9117]]}, "definitions": "The barrier for holes is the channel's valence edge less the insulator's, and that for electrons is the insulator's conduction edge less the channel's. By our own rule, the glass's valence edge passes over one filled level for every 20 anions, which in oxides usually puts it 0.2 to 0.7 eV under the highest, and with nitrogen can put it further. Its conduction edge passes over up to as many empty levels that are spread over fewer than ten atoms.", "notes_on_the_results": {"why_null": "Most of this design's stacks have no gap, so charge can cross their interfaces and pin the line-up. The mean barriers are left null, as are those of each stack with no gap."}, "run_times": ["r²SCAN and HSE06 on the channel's crystal in our DFT code (8 atoms): 26 s on 16 vCPUs (Intel Xeon).", "melt, quench and vibrations of the glass with PET-MAD, 6 runs (119 atoms): 2,184 to 2,567 s each on 4 vCPUs (AMD EPYC).", "r²SCAN relaxation of the glass in our DFT code, 6 runs (119 atoms): 237 to 521 s each on 16 vCPUs (Intel Xeon).", "levels of the glass in our DFT code, once with HSE06 and twice with dielectric-dependent PBE0, 6 runs (119 atoms): 256 to 928 s each on 16 vCPUs (AMD EPYC, Intel Xeon).", "melt and quench of the insulator on the channel with PET-MAD, 10 runs (234 atoms): 526 to 2,603 s each on 16 vCPUs (AMD EPYC, Intel Xeon).", "r²SCAN relaxation of the stack in our DFT code, 10 runs (234 atoms): 200 to 549 s each on 16 vCPUs (AMD EPYC, Intel Xeon)."]}